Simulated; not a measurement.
{"formula": "EuO", "space_group": "Fm-3m", "property": "relaxed structure and ground state", "method": {"name": "PBE", "program": "VASP 6.6.1", "in_general": "The crystal is relaxed with density functional theory in VASP, a plane-wave PAW code, using PBE, a GGA functional, with spin. DFT starts from a learned potential's guess (PET-MAD or PET-OMat) where that lies near the starting structure, and from the starting structure too where the guess goes far. A few collinear magnetic orders are tried wherever a moment survives, and the relaxation keeps the starting symmetry unless such an order lowers it. All this is at 0 K, for perfectly ordered crystals, without zero-point energy, spin–orbit coupling, a Hubbard U or long-range dispersion forces. VASP gives the energies, forces and stresses, and our own optimiser moves the atoms and the cell, with the stress corrected for the finite cutoff.", "caveats": ["The ground state's runs didn't search the filling of the open d or f shell, so a state of lower energy, perhaps with a gap, may have been missed."]}, "caution": "Some of these results are doubtful; see the notes after them.", "structure": {"cell": {"a": 5.057}, "sites": [["Eu", "4a", 0, 0, 0], ["O", "4b", 0.5, 0.5, 0.5]], "relaxed_in": "PBE", "starting_structure": "a measured one from the Crystallography Open Database", "before_relaxation": {"space_group": "Fm-3m", "cell": {"a": 5.144}, "sites": [["Eu", "4a", 0, 0, 0], ["O", "4b", 0.5, 0.5, 0.5]]}}, "values": {"volume_Å3_per_atom": 16.17, "density_g_per_cm3": 8.63, "formation_energy_eV_per_atom": -2.795, "band_gap_eV": 0.0, "magnetic_order": "ferromagnetic", "net_spin_moment_μB_per_formula_unit": 6.95, "largest_atomic_spin_moment_μB": 6.57}, "measured": ["Measured at an unlisted temperature: a = 5.144 Å (Wyckoff, Crystal Structures, volume 1, 1963; COD 9008633). The relaxed volume is 5.0% smaller."], "notes_on_the_results": {"notes": ["Relaxed EuO: space group Fm-3m, 2 atoms in the primitive cell, 16.17 Å³ per atom, 8.63 g/cm³", "Neighbours: Eu has 6 O at 2.53 Å [EuO₆ octahedron]. O has 6 Eu at 2.53 Å. The shortest Eu–Eu distance is 3.58 Å.", "Formation energy: −2.795 eV per atom, from bcc Eu (space group Im-3m, antiferromagnetic in PBE) and O₂ molecules.", "Magnetism: ferromagnetic, with a net moment of 6.95 μB per formula unit (μ₀M = 2.505 T). The pairs that O bridges at over 140° are Eu–O–Eu at 5.06 Å (180°). The moments within atomic spheres, whose radii are about 0.4 of each atom's shortest bond and so grow with it, are Eu 6.57, O −0.08 μB.", "This is the lowest state found from six collinear starts. On the structure relaxed from parallel spins, rougher runs with fewer k-points give the states these energies in meV per Eu, by the share of Eu–Eu pairs that are opposed: parallel, 0; 1/4 at 3.58 Å and half at 5.06 Å, +11.9; 1/3 at 3.58 Å and 1/3 at 5.06 Å, +17.5; 2/3 at 3.58 Å and none at 5.06 Å, +37; half at 3.58 Å and all at 5.06 Å, +47. With each relaxed and with the full k-points, the best other state lies 11.7 meV per Eu higher. The best other state turns over less often than the simplest orders do, as with two layers up and two down, or unevenly, as with one spin in four. The lowest of those simplest orders lies at +36 meV per Eu with the full k-points. The list leaves out further states, from +49 up.", "Band gap (PBE): none, as the valence and conduction bands overlap, by at least 0.47 eV. The density of states at the Fermi level, averaged over about 0.1 eV, is 0.66 per eV per atom. Its spin polarisation is 83%, in favour of the majority spin. But PBE puts europium's filled 4f states too high, which often closes a gap, and makes what is said of the two spins unreliable. The electrons here nearly fill whole bands, so the real crystal may well be a semiconductor."], "on_the_method": {"caveats": ["The density of states at the Fermi level, averaged over about 0.1 eV, is 0.66 per eV per atom. Its spin polarisation is 83%, in favour of the majority spin. But PBE puts europium's filled 4f states too high, which often closes a gap, and makes what is said of the two spins unreliable."]}}, "run_times": {"this_calculation": ["VASP, PBE single point, 9 runs (spin-polarised): from 8 s (2 atoms, 5×5×5 k-mesh, light settings) to 4.2 min (8 atoms, 1,024 k-points) on 16 vCPUs, summing to 8.4 min.", "The learned potential PET-OMat, finite-difference Hessian to precondition DFT's relaxation, 5 runs: from 6 s to 10 s (both of those: 2 atoms) on 4 vCPUs (AMD EPYC), summing to 38 s.", "VASP, PBE relaxation, 6 runs (spin-polarised, 2 steps): from 34 s (4 atoms, 294 k-points) to 2.1 min (4 atoms, 1,694 k-points) on 16 vCPUs, summing to 6.2 min.", "VASP, PBE single point with band energies (2 atoms, 16×16×16 k-mesh, bands at 132 k-points, spin-polarised): 33 s on 16 vCPUs (AMD EPYC).", "Together these used 4.1 vCPU-hours."]}}